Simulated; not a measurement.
{"formula": "Ca2SiO3(OH)2", "space_group": "Pbca", "property": "band gap", "method": {"name": "HSE06, without phonons or spin–orbit coupling, but for the values that name the coupling", "program": "dft"}, "values": {"band_gap_eV": 6.5, "gap_type": "direct", "valence_top_at": "Γ", "conduction_bottom_at": "Γ", "least_direct_gap_eV": 6.5, "band_gap_with_spin_orbit_eV": 6.5}, "structure": {"cell": {"a": 9.169, "b": 10.652, "c": 9.439}, "sites": [["Ca", "8c", 0.0054, 0.1117, 0.1546], ["Ca", "8c", 0.1695, 0.0688, 0.5164], ["H", "8c", 0.0587, 0.6204, 0.7614], ["H", "8c", 0.1002, 0.6766, 0.0688], ["Si", "8c", 0.2133, 0.1594, 0.8317], ["O", "8c", 0.0476, 0.6046, 0.1051], ["O", "8c", 0.0992, 0.1909, 0.7054], ["O", "8c", 0.1382, 0.0645, 0.9453], ["O", "8c", 0.1529, 0.5726, 0.7521], ["O", "8c", 0.2066, 0.7207, 0.4]], "relaxed_in": "r²SCAN", "starting_structure": "a measured one from the Crystallography Open Database"}, "ground_state": {"method": "r²SCAN", "program": "dft", "energy_above_hull_meV_per_atom": 0, "band_gap_eV": 5.42, "magnetic_order": "none"}, "notes_on_the_results": {"notes": ["Spin–orbit coupling doesn't change the gap in r²SCAN on this structure, and so is taken not to change HSE06's."], "on_the_method": {"known_error": "In our tests on 19 crystals other than halides to which it gave over 6 eV, HSE06 missed the measured gap, mostly an edge of absorption, by 0.65 eV on average, and was usually too narrow."}}, "run_times": {"this_property": ["HSE06 single point with band energies (80 atoms, 8 k-points, bands at 4 k-points): 50 s on 32 vCPUs (AMD EPYC).", "r²SCAN+SOC single point with band energies (80 atoms, 3×3×3 k-mesh, with a search for the band edges over many further k-points): 1.9 min on 16 vCPUs (AMD EPYC).", "Together these used 56 vCPU-minutes.", "Of these, the runs added for a study of the band edges with spin–orbit coupling (methods run: r²SCAN+SOC) used 30 vCPU-minutes.", "A calculation may also rest on runs that weren't added for it."]}}